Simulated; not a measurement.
{"formula": "YFeGe3", "space_group": "Cmmm", "property": "magnetic ground state among collinear orders", "method": {"name": "r²SCAN", "program": "dft", "known_error": "On metals of V to Ni other than oxides and halides in our tests, it told rightly whether a magnet has a net moment or is an antiferromagnet in 82 of 96, made strong magnets' net moments 14% too large on average, and gave moments to 13 of 22 that have no magnetic order. Its competing phases and elements may have used any of our builds. Put on one zero, their energies agreed within 0.13 meV per atom in nine of ten, but about one magnetic run in fifty ended in another state."}, "notes": ["The moments are spins alone, and a site's is that within a sphere whose radius is about 0.4 of its atom's shortest bond.", "A label such as Ge1 counts that element's sites, in the structure's order.", "r²SCAN puts the magnetic metals Cr, Fe and Co too low in energy beside many of their compounds, so one that has been made can seem unstable, most of all where that element is among its competing phases.", "Plain r²SCAN's moments in the antiferromagnetic metals that we tested were about right where the measured ones are large, but 1 to 2 μB too high where those are about 2 μB or less. Plain r²SCAN also gives moments, small or large, to many metals that have no magnetic order."], "caution": "Some of these results are doubtful; see the notes after them.", "structure": {"cell": {"a": 4.181, "b": 21.392, "c": 4.159}, "sites": [["Y", "4i", 0, 0.1705, 0], ["Fe", "4j", 0, 0.3938, 0.5], ["Ge", "4i", 0, 0.4418, 0], ["Ge", "4j", 0, 0.0586, 0.5], ["Ge", "4j", 0, 0.2849, 0.5]], "relaxed_in": "r²SCAN", "starting_structure": "a calculated one from the Alexandria database"}, "values": {"magnetic_order": "antiferromagnetic", "kind_of_order_is_decided_in_this_method": true, "net_moment_μB_per_formula_unit": 0.0, "site_moments_μB": {"Fe": [1.66, -1.66], "Ge1": [0.03, -0.03], "Ge2": [0.04, -0.04]}, "list_of_orders": [{"order": "spins opposed in half of the Fe–Fe pairs at 4.12 Å, all at 4.70 Å and none at 6.52 Å", "energy_meV_per_magnetic_atom": -29}, {"order": "spins opposed in half of the Fe–Fe pairs at 4.12 Å, all at 4.70 Å and all at 6.52 Å", "energy_meV_per_magnetic_atom": -26}, {"order": "the ground state's order (spins opposed in none of the Fe–Fe pairs at 4.12 Å, all at 4.70 Å and none at 6.52 Å)", "energy_meV_per_magnetic_atom": -23}, {"order": "spins opposed in none of the Fe–Fe pairs at 4.12 Å, all at 4.70 Å and all at 6.52 Å", "energy_meV_per_magnetic_atom": -19.1}, {"order": "parallel spins", "energy_meV_per_magnetic_atom": 0}, {"order": "spins opposed in all of the Fe–Fe pairs at 4.12 Å, none at 4.70 Å and half at 6.52 Å", "energy_meV_per_magnetic_atom": 4.3}]}, "ground_state": {"method": "r²SCAN", "program": "dft", "energy_above_hull_meV_per_atom": 62}, "notes_on_the_results": {"notes": ["By their coarse meshes of k-points, the list's energies can be several meV off.", "Spins are parallel out to 4.18 Å, and opposed in all of the Fe–Fe pairs at 4.54 Å and in none at 5.90 Å. The spins form (010) layers 4.5 to 6.2 Å apart, two up and two down.", "This is the lowest state found from 18 collinear starts. The list's distances and energies, per Fe, are from rougher runs with fewer k-points, on the structure relaxed from parallel spins. With the two compared states relaxed and with the full k-points, this state lies 48 meV per Fe below parallel spins. The order that is lowest in the list ends 1.5 meV per Fe above this one. The list leaves out further states, from −18.5 up.", "This order ends lower than in the list, after a relaxation that strains the crystal by up to 1.7%."]}}